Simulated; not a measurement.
{"formula": "YMg14Si", "space_group": "Amm2", "property": "relaxed structure and formation energy", "method": {"name": "r²SCAN", "program": "dft", "known_error": "On alloys and other crystals with few anions or none in our tests, it missed measured formation enthalpies by 0.05 eV per atom and volumes by 1.5% on average. Its competing phases and elements may have used any of our builds. Put on one zero, their energies agreed within 0.13 meV per atom in nine of ten, but about one magnetic run in fifty ended in another state."}, "notes": ["A learned potential took the relaxation's first steps, and DFT finished it. No distortion of lower symmetry was looked for, except any that an order of spins or orbitals brings, so the crystal may be unstable against one.", "The hull is built from a list of measured and predicted phases of these elements, in the same method. Most of those were relaxed by a learned potential and then loosely by DFT, which in a few left the potential's cell as it was.", "In our tests the cohesive energies of 22 transition metals missed by 0.4 eV per atom on average, and a compound carries its elements' errors in proportion.", "The states at the Fermi level are averaged over about 0.1 eV.", "A label such as Mg1 counts that element's sites, in the structure's order.", "The formation energy is relative to hcp Y (ferromagnetic in r²SCAN, unlike the real metal; the moments lower that metal by about 40 meV per Y atom), hcp Mg and diamond Si.", "The relaxed crystal is itself among the listed phases, one from the Materials Project."], "caution": "Some of these results are doubtful; see the notes after them.", "values": {"formation_energy_eV_per_atom": -0.013, "energy_above_hull_meV_per_atom": 110, "cohesive_energy_eV_per_atom": 2.06, "band_gap_eV": 0.0, "states_at_fermi_level_per_eV_per_atom": 0.39, "unenhanced_sommerfeld_coefficient_mJ_per_K2_per_mol_of_atoms": 0.93, "density_g_per_cm3": 2.11, "volume_Å3_per_atom": 22.47, "magnetic_order": "none", "dimensions_of_bonding": 3, "is_polar": true, "nearest_neighbours_Å": {"Mg–Si": 2.95, "Mg–Mg": 2.98, "Y–Si": 3.09}, "neighbours": {"Y": "2 Si at 3.09 Å and 10 Mg at 3.18 to 3.24 Å", "Mg1": "12 Mg at 3.08 to 3.24 Å [anticuboctahedron]", "Mg2 and Mg6": "12 Mg at 3.01 to 3.36 Å [anticuboctahedron]", "Mg3": "1 Si at 3.01 Å and 11 Mg at 3.09 to 3.36 Å", "Mg4": "11 Mg at 3.09 to 3.27 Å and 1 Y at 3.18 Å [anticuboctahedron]", "Mg5": "1 Si at 2.95 Å, 8 Mg at 2.98 to 3.25 Å and 2 Y at 3.22 and 3.23 Å [1 more Si at 3.51 Å]", "Mg7": "10 Mg at 3.07 to 3.31 Å, 1 Si at 3.15 Å and 1 Y at 3.24 Å [anticuboctahedron]", "Si": "8 Mg (2 at 2.95, 2 at 3.01 and 4 at 3.15 Å) and 2 Y at 3.09 Å [2 more Mg at 3.51 Å]"}, "lowest_mixture_of_other_formulas": [{"formula": "Mg", "share_of_atoms": 0.844}, {"formula": "Y2MgSi2", "space_group": "P4/mbm", "share_of_atoms": 0.156, "formation_energy_eV_per_atom": -0.786, "structure_is_from": "the Materials Project"}], "energy_above_that_mixture_meV_per_atom": 110}, "structure": {"cell": {"a": 10.306, "b": 6.15, "c": 11.345}, "sites": [["Y", "2a", 0, 0, 0], ["Mg", "2b", 0.5, 0, 0.0116], ["Mg", "2b", 0.5, 0, 0.5083], ["Mg", "4c", 0.2288, 0, 0.359], ["Mg", "4c", 0.2587, 0, 0.8471], ["Mg", "4d", 0, 0.2426, 0.7484], ["Mg", "4e", 0.5, 0.2448, 0.2613], ["Mg", "8f", 0.2529, 0.2497, 0.1013], ["Si", "2a", 0, 0, 0.5245]], "relaxed_in": "r²SCAN", "before_relaxation": {"source": "a calculated one from the Alexandria database", "space_group": "Amm2", "cell": {"a": 10.346, "b": 6.189, "c": 11.371}, "sites": [["Y", "2a", 0, 0, 0], ["Mg", "2b", 0.5, 0, 0.0095], ["Mg", "2b", 0.5, 0, 0.5065], ["Mg", "4c", 0.2283, 0, 0.3567], ["Mg", "4c", 0.2563, 0, 0.8452], ["Mg", "4d", 0, 0.2423, 0.7483], ["Mg", "4e", 0.5, 0.2454, 0.2589], ["Mg", "8f", 0.2515, 0.2496, 0.0986], ["Si", "2a", 0, 0, 0.522]]}}, "notes_on_the_results": {"notes": ["Learned potentials relaxed some other structures of this formula and put them higher, and DFT didn't calculate them, so one may still be lower. The nearest is in space group P-6m2, and is estimated to lie about 40 meV per atom higher.", "No moments survive from a start with parallel spins."]}, "run_times": {"relaxation_and_ground_state": ["The learned potential PET-MAD, first guess at the structure, which DFT may not use (16 atoms): 13 s on 4 vCPUs (Intel Xeon).", "r²SCAN single point, 2 runs (16 atoms): 18 s (108 k-points, light settings) and 38 s (32 k-points, spin-polarised) on 4 vCPUs (Intel Xeon).", "r²SCAN single point, 2 runs (16 atoms): 16 s (108 k-points, spin-polarised, light settings) and 32 s (648 k-points) on 16 vCPUs (Intel Xeon).", "r²SCAN relaxation, 2 runs (16 atoms): 13 s (108 k-points, 5 steps) and 18 s (648 k-points, 4 steps) on 16 vCPUs.", "r²SCAN single point with band energies (16 atoms, 120 k-points, bands at 134 k-points): 29 s on 16 vCPUs (Intel Xeon).", "Together these used 33 vCPU-minutes."]}}